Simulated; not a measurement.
{"formula": "LiSr4Si4N8F", "space_group": "P4nc", "property": "piezoelectric response", "method": {"name": "r²SCAN, from the Berry phases and stresses of strained cells, the Born charges and the vibrations at Γ, at 0 K", "program": "dft", "known_error": "In our tests of r²SCAN on three crystals like wurtzite, d₃₃ was 2 to 20% from the measured one, and a soft crystal's coefficients, or those whose electrons' and atoms' parts largely cancel, can be much further off."}, "notes": ["The coefficients are the independent ones of one domain, in Voigt's notation, with x along a and y in the plane of a and b. e is for a held strain, and d for a free crystal. Both change sign in the inverted crystal.", "The remaining notes are on the crystal's structure and ground state.", "The gap in r²SCAN is typically 20 to 30% too narrow, by our tests."], "caution": "Some of these results are doubtful; see the notes after them.", "structure": {"cell": {"a": 9.319, "c": 5.5}, "sites": [["Li", "2a", 0, 0, -0.0009], ["Sr", "8c", 0.0561, 0.2667, 0.4102], ["Si", "8c", 0.1196, 0.7702, 0.9077], ["N", "8c", 0.0644, 0.2085, 0.9142], ["N", "8c", 0.1729, 0.675, 0.6568], ["F", "2a", 0, 0, 0.371]], "relaxed_in": "r²SCAN", "starting_structure": "a calculated one from the Materials Cloud three-dimensional crystals database, as copied in the data set Massive Atomic Diversity"}, "values": {"largest_longitudinal_e_C_per_m2": 0.18, "largest_longitudinal_d_pC_per_N": 0.6, "largest_shear_d_pC_per_N": 0.9, "size_of_hydrostatic_d_pC_per_N": 0.3, "largest_longitudinal_g_mV_m_per_N": 4.8, "largest_thickness_coupling_k2_percent": 0.1, "largest_shear_thickness_coupling_k2_percent": 0.1, "largest_clamped_film_e31f_C_per_m2": 0.05, "largest_harvesting_figure_GPa": 0.02, "e_C_per_m2": {"e15": -0.07, "e31": 0.01, "e33": -0.18}, "d_pC_per_N": {"d15": -0.9, "d31": 0.2, "d33": -0.6}, "elastic_constants_GPa": {"C11": 244, "C12": 67.2, "C13": 60.5, "C33": 334, "C44": 76.0, "C66": 87.9}}, "ground_state": {"method": "r²SCAN", "program": "dft", "energy_above_hull_meV_per_atom": 0, "magnetic_order": "none"}, "notes_on_the_results": {"notes": ["The longitudinal e is largest in size along c, at −0.18 C/m². Of that, −0.03 comes from the electrons with the atoms held, and −0.15 from the atoms' shifts, to which the vibration at 165 cm⁻¹ (63% Sr, 19% N and 10% F, by kinetic energy) gives −0.08.", "A plate's most nearly longitudinal thickness vibration has a coupling k² of up to 0.1%, with the plate's normal along c. Along it, the static permittivity with the cell held is 14.2, and the stiffness against stretching is 334 GPa. A shear thickness vibration's k² is up to 0.1%, with the normal along any direction normal to c. Its motion is along (x, y, z) = (0.00, 0.00, 1.00) if the normal lies along x, with an e of 0.07 C/m² in size and a stiffness at zero field of 76.0 GPa. The static permittivity along that normal is 10.9.", "In a film that its substrate holds in the plane, the transverse coefficient e₃₁,f, which is the charge on its faces for a stretch in the plane, is up to 0.05 C/m² in size, with the film's normal along c. The harvesting figure e₃₁,f²/ε is under 0.1 GPa.", "In size, the largest longitudinal d is 0.6 pC/N, along c. The largest voltage coefficient g of a plate with electrodes on its faces, which is d over the free crystal's permittivity, both along its normal, is 4.8 mV m/N, along c. The largest shear coefficient of any cut is 0.9 pC/N in size, with the field along any direction normal to c, and the shear in a plane that contains the field. The hydrostatic coefficient, which is the polarisation that an equal pressure on all sides gives, is 0.3 pC/N in size. For a field along the polar axis, in whichever sense gives the larger result, the least of the three principal strain coefficients is −0.2 pC/N. That is no further from zero than its error of 0.8 pC/N, so its sign isn't settled."]}, "run_times": {"this_property": ["r²SCAN DFPT Γ-point phonons, permittivity and Born charges with their ground state (36 atoms, 45 k-points, further k-points of its own for the field's response): 2.8 min on 16 vCPUs (Intel Xeon).", "r²SCAN single point with Berry-phase polarisation, 3 runs (36 atoms, 45 k-points): 64 to 80 s each on 4 vCPUs (Intel Xeon), summing to 3.7 min.", "r²SCAN single point with Berry-phase polarisation, 2 runs (36 atoms, 45 k-points): 11 to 13 s each on 16 vCPUs.", "Together these used 65 vCPU-minutes."]}}